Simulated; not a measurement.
{"formula": "Bi2Te3", "space_group": "R-3m", "property": "an insulator's gap by self-consistent GW, the same whatever the starting functional", "method": {"name": "QSGW, starting from the crystal as relaxed in r²SCAN+rVV10", "program": "VASP 6.6.1; our DFT code", "as_run": ["QSGW, by VASP on top of our DFT code's G₀W₀, on the structure that r²SCAN+rVV10 relaxed in our DFT code, without spin–orbit coupling or phonons. Starting from HSE06, the levels and orbitals are iterated in both G and the screening."], "by_quantity": ["band gap, least direct gap: QSGW"], "in_general": "Quasiparticle self-consistent GW iterates the levels and orbitals until they reproduce themselves, so it doesn't depend on the starting functional. Its screening lacks the attraction between electrons and holes and is too weak, so its gaps were 0.55 eV wider than measured ones on average over 154 crystals (Großmann and colleagues, 2025). Spin–orbit coupling and phonons, which both narrow gaps, are left out. Our DFT code calculates the first step and VASP the further cycles. Our own scripts extrapolate the first step in plane waves and k-points, add the cycles' change, corrected for their coarse mesh, and interpolate onto denser bands."}, "notes": ["QSGW, by VASP on top of our DFT code's G₀W₀, on the structure that r²SCAN+rVV10 relaxed in our DFT code, without spin–orbit coupling or phonons. Starting from HSE06, the levels and orbitals are iterated in both G and the screening.", "Spin–orbit coupling on Bi and Te can narrow the gap by tenths of an eV or more where their p or d states form a band edge, above all a degenerate one."], "values": {"band_gap_by_QSGW_in_eV": 0.95, "least_direct_gap_by_QSGW_in_eV": 0.95}, "structure": {"cell": {"a": 4.393, "c": 31.47}, "sites": [["Bi", "6c", 0, 0, 0.3982], ["Te", "3a", 0, 0, 0], ["Te", "6c", 0, 0, 0.2141]], "relaxed_in": "r²SCAN+rVV10", "starting_structure": "a measured one from the Crystallography Open Database"}, "notes_on_the_results": {"notes": ["Band gap by QSGW: 0.95 eV, direct, at Γ.", "Between the two edge states HSE06 gives a gap of 0.86 eV, one step of GW from it gives 0.93 and QSGW gives 0.95."], "on_the_method": {"caveats": ["The numerical error is about ±0.19 eV, its largest part from the wide broadening with which the cycles were run."], "uncertainty_of_the_calculation": {"band gap": "0.19 eV"}}}, "run_times": {"this_calculation": ["Our DFT code, G₀W₀@HSE06 quasiparticle energies with their ground state (5 atoms, 32 k-points, 437 bands, 100 eV screening cutoff): 6.7 min on 4 vCPUs (Intel Xeon).", "Our DFT code, G₀W₀@HSE06 quasiparticle energies with their ground state (5 atoms, 100 k-points, 437 bands, 100 eV screening cutoff): 8.8 min on 16 vCPUs (Intel Xeon).", "Our DFT code, G₀W₀@r²SCAN quasiparticle energies with their ground state, 4 runs (5 atoms, 4 k-points): from 11 s (437 bands, 100 eV screening cutoff) to 5.5 min (1,716 bands, 260 eV screening cutoff) on 4 vCPUs (Intel Xeon), summing to 6.8 min.", "Our DFT code, r²SCAN+rVV10 single point with band energies (5 atoms, 144 k-points, bands at 16 k-points): 7 s on 4 vCPUs (Intel Xeon)."]}}